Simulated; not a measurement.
{"molecule": "IrS2", "what": "How iridium disulfide ionises, takes up an electron and breaks into ions, in the gas", "formula": "IrS2", "about": "Each species is calculated as one molecule in vacuum, in its lowest form found. Molecules are chosen to fill series, and some have never been made.", "series": ["The ions of MS2, in the gas", "The ions of IrSₙ, in the gas", "Ions by the loss of S from MS2, in the gas", "Ions by the loss of S from IrSₙ, in the gas"], "method": {"program": "PySCF 2.15.1, with density fitting. Our own code converges most of its orbitals, by direct minimisation, moves the atoms, and does some of its sums in a faster order.", "structures": "Relaxed in ωB97X-D3(BJ) and def2-TZVP (def2-SVP on C and H past 12 atoms), with core potentials beyond Kr, and with diffuse s and p functions for an anion. Differences of its forces gave the harmonic vibrations. Hirshfeld's charges and spins rest on spherical, spin-restricted Hartree–Fock atoms in their ground configurations, with fractional fillings.", "search": "A neutral's shapes, conformers and spins were searched with the learned potential OrbMol-v2, and then with DFT. Each ion was relaxed in its likely spins, first in def2-SVP, from the neutral's structure, from forms that the potential proposed and, with up to 8 atoms, from stretched and bent ones. It's the lowest form that any start reached, even if its bonds changed. Other isomers weren't searched for, and may lie lower.", "energies": "Differences of single points on those structures, with all electrons and scalar relativity (X2C), in x2c-TZVPPall with diffuse s, p and d functions (on H, x2c-TZVPall with a diffuse s). Each electronic state is the lowest found in ωB97X-D3(BJ), and the other methods start from it. Open shells are unrestricted, and so is a singlet where that was found to lower it. The main method is ωB97M-V, whose VV10 term is added after convergence, and B2GP-PLYP is a double hybrid. Each species has the spin that is lowest in ωB97M-V, unless all three other functionals put another lower. PBE0, and r²SCAN more so, tend to spread a hole or an extra electron too widely, which makes such ions too stable. An anion counts only if it holds its electron, in ωB97M-V and at its own structure, since the energy of one that doesn't depends on the basis.", "CCSD(T)": "On BHandHLYP's determinant of the same state, in x2c-QZVPPall with diffuse s to f functions (on H, x2c-TZVPPall with diffuse s and p). The empty orbitals are cut to the natural ones with fillings over about 10⁻⁴, and MP2 adds the rest. The valence is correlated, with the outer core of groups 1 to 12 and the filled d shell of groups 13 and 14. It isn't extrapolated to a complete basis.", "shared_terms": "Every method's value includes the same spin–orbit shift, from two-component X2C with Boettger's screening, in a split-valence basis, with 30% exact and 70% non-collinear Slater exchange, whose spin part is scaled where a transition metal's spin would otherwise change. In tests that scaling itself lowered a state by up to 0.14 eV (2% of an ionisation energy), and which states had it isn't recorded. The shift can also miss much of a degenerate level's lowering, which matters most in small radicals of heavy metals. Adiabatic values and thresholds are for 0 K, with the same unscaled zero-point energies. Vertical ones have none. An affinity is positive where the anion lies below the neutral."}, "checks_against_measurements": ["On 24 measured vertical ionisation energies of transition metals' compounds (d⁰ and d¹⁰ halides and oxides, metallocenes and two carbonyls), ωB97M-V is off by a mean of 0.22 eV (2.3%), which passes the limit of 5% that was set beforehand, as do its trends. It had no case like this one, so this counts as unchecked.", "On 23 measured adiabatic ionisation energies of transition metals' compounds (small oxides, carbonyls, Cp compounds and three monofluorides), ωB97M-V is off by a mean of 0.22 eV (2.9%), which passes the limit of 5% that was set beforehand, as do its trends. It had no case like this one, so this counts as unchecked.", "On 36 measured adiabatic electron affinities of transition metals' compounds (mostly oxides and carbonyls, with only two halides), ωB97M-V is off by a mean of 0.20 eV (9.8%), which passes the limit of 12% that was set beforehand, as do its trends. It had no case like this one, so this counts as unchecked.", "On 14 measured vertical detachment energies (two thirds of them of metal halides' closed-shell anions), ωB97M-V is off by a mean of 0.13 eV (2.7%), but that is too few to judge. It gave no value for 1 more. Its mean signed error is -2.0%, and its largest is 0.22 eV. Its differences between related molecules are 17% off, and 5 of the 5 that are clearly not zero have the right sign. The other methods' mean errors are PBE0-D3(BJ) 11.1% on 14, r²SCAN-D4 15.0% on 14, B2GP-PLYP-D3(BJ) 5.4% on 14, CCSD(T) 1.2% on 14.", "On 16 measured thresholds of dissociative ionisation (of halomethanes, three hydrides and three carbonyls), ωB97M-V is off by a mean of 0.25 eV (2.1%), which passes the limit of 3% that was set beforehand, as do its trends. It had no case like this one, so this counts as unchecked.", "Vertical affinities and the other thresholds have no check of their own."], "check_of_the_search": "120 of these molecules, of up to 25 atoms, were drawn at random and calculated again from other starts, with twice the search. Of 63 main-group ones, 59 kept their ionisation energies and adiabatic affinity within 0.05 eV (about 0.5% of an ionisation energy), and in 1 a value changed by over 0.2 eV or only one search found the ion. Of 57 with a transition metal, 54 kept their ionisation energies and adiabatic affinity within 0.05 eV (about 0.5% of an ionisation energy), and in none a value changed by over 0.2 eV or only one search found the ion.", "check_in_a_second_code": "Psi4 1.11 repeated ωB97M-V's single points for 56 small molecules drawn at random, from its own first guess and with no search for the electronic state. Of 99 adiabatic ionisation energies and affinities, 88 agree within 0.02 eV (about 0.2% of an ionisation energy, or 1% of an affinity), and 9 differ by over 0.1 eV. In 8 of those Psi4's total energies are the higher, as they would be if it stopped in a higher state. The median difference is 0.3 meV. ", "doubts": ["Some of these results are doubtful; see the notes after them."], "ionisation": {"vertical_ionisation_energy": {"eV": {"ωB97M-V": 9.02, "PBE0-D3(BJ)": 9.01, "r²SCAN-D4": 8.93, "B2GP-PLYP-D3(BJ)": 9.19, "CCSD(T)": 8.89}, "agreement": "They agree on its sign, and span 0.30 eV (3% of ωB97M-V's).", "of_which_eV": {"spin–orbit": 0.03}}, "adiabatic_ionisation_energy": {"the_ion_is": "rearranged", "eV": {"ωB97M-V": 8.52, "PBE0-D3(BJ)": 8.85, "r²SCAN-D4": 9.21, "B2GP-PLYP-D3(BJ)": 9.24, "CCSD(T)": 8.96}, "agreement": "They agree on its sign, and span 0.72 eV (8% of ωB97M-V's).", "of_which_eV": {"zero-point": 0.0, "spin–orbit": 0.08}}, "the_ion's_relaxation_from_the_neutral's_structure_in_ωB97M-V_eV": -0.54, "the_orbital_that_is_emptied_in_ωB97M-V": {"percent_on": {"S 3p": 52, "Ir 5d": 46}, "rms_radius_Å": 1.7, "without_that_electron_it_is_a": "triplet"}, "notes": ["IrS2⁺ has 1 new S–S contact at a bonding distance (1.92 Å).", "A spectrum is unlikely to show the adiabatic value, since that form is so unlike the neutral, and a barrier may lie between them.", "In the search's def2-SVP, the lowest form with the neutral's bonds is a singlet 0.5 eV higher, which may not be a minimum."]}, "attachment": {"vertical_electron_affinity": {"eV": {"ωB97M-V": 2.84, "PBE0-D3(BJ)": 2.69, "r²SCAN-D4": 2.59, "B2GP-PLYP-D3(BJ)": 2.75, "CCSD(T)": 2.77}, "agreement": "They agree on its sign, and span 0.25 eV (9% of ωB97M-V's)."}, "adiabatic_electron_affinity": {"eV": {"ωB97M-V": 3.14, "PBE0-D3(BJ)": 2.99, "r²SCAN-D4": 2.88, "B2GP-PLYP-D3(BJ)": 3.24, "CCSD(T)": 3.26}, "agreement": "They agree on its sign, and span 0.38 eV (12% of ωB97M-V's).", "of_which_eV": {"zero-point": 0.01, "spin–orbit": -0.1}}, "anion's_vertical_detachment_energy": {"eV": {"ωB97M-V": 3.27, "PBE0-D3(BJ)": 3.11, "r²SCAN-D4": 2.97, "B2GP-PLYP-D3(BJ)": 3.15, "CCSD(T)": 3.31}, "agreement": "They agree on its sign, and span 0.34 eV (10% of ωB97M-V's).", "of_which_eV": {"spin–orbit": -0.26}}, "the_ion's_relaxation_from_the_neutral's_structure_in_ωB97M-V_eV": -0.4, "the_extra_electron's_orbital_in_the_relaxed_anion_in_ωB97M-V": {"percent_on": {"Ir 5d": 78, "S 3p": 14, "Ir 6s": 7}, "rms_radius_Å": 1.4, "without_that_electron_it_is_a": "doublet"}}, "breaking": {"a_threshold_is": "The least energy that an electron has to bring, for two parts at rest in their lowest forms. An ion can appear later than that, since no barrier or rate of breaking is calculated, and attachment happens only at the molecule's resonances, which aren't calculated either. A negative threshold means that the step gives out energy. To break a bond into neutrals or an ion pair, an electron usually has to excite the molecule first, which can take several eV more than the energy given. Only the breaks that are listed were calculated, and another, such as one within a ligand or the loss of H2 or HX, may need less.", "breaks": [{"parts": [{"species": "IrS", "name": "iridium monosulfide", "spins": {"IrS": "quartet", "IrS⁺": "quintet", "IrS⁻": "triplet"}, "in_ωB97M-V_eV": {"adiabatic ionisation energy": 8.77, "adiabatic electron affinity": 1.89}}, {"species": "S", "name": "sulfur atom", "spins": {"S": "triplet", "S⁺": "quartet", "S⁻": "doublet"}, "in_ωB97M-V_eV": {"adiabatic ionisation energy": 10.38, "adiabatic electron affinity": 2.13}}], "thresholds": [{"bond dissociation energy at 0 K": "IrS2 → IrS + S", "eV": {"ωB97M-V": 3.84, "PBE0-D3(BJ)": 4.09, "r²SCAN-D4": 4.42, "B2GP-PLYP-D3(BJ)": 4.16, "CCSD(T)": 4.08}, "agreement": "They agree on its sign, and span 0.58 eV (15% of ωB97M-V's).", "of_which_eV": {"zero-point": -0.04, "spin–orbit": -0.07}}, {"dissociative ionisation": "e⁻ + IrS2 → IrS⁺ + S + 2 e⁻", "eV": {"ωB97M-V": 12.6, "PBE0-D3(BJ)": 12.83, "r²SCAN-D4": 13.28, "B2GP-PLYP-D3(BJ)": 13.05, "CCSD(T)": 12.92}, "agreement": "They agree on its sign, and span 0.68 eV (5% of ωB97M-V's).", "of_which_eV": {"zero-point": -0.04, "spin–orbit": -0.09}, "dissociation_energy_of_IrS2⁺_into_these_in_ωB97M-V_eV": 4.09}, {"dissociative ionisation": "e⁻ + IrS2 → IrS + S⁺ + 2 e⁻", "eV": {"ωB97M-V": 14.22, "PBE0-D3(BJ)": 14.49, "r²SCAN-D4": 14.8, "B2GP-PLYP-D3(BJ)": 14.42, "CCSD(T)": 14.33}, "agreement": "They agree on its sign, and span 0.58 eV (4% of ωB97M-V's).", "of_which_eV": {"zero-point": -0.04, "spin–orbit": -0.06}, "dissociation_energy_of_IrS2⁺_into_these_in_ωB97M-V_eV": 5.7}, {"dissociative attachment": "e⁻ + IrS2 → IrS⁻ + S", "eV": {"ωB97M-V": 1.94, "PBE0-D3(BJ)": 2.16, "r²SCAN-D4": 2.44, "B2GP-PLYP-D3(BJ)": 2.33, "CCSD(T)": 2.01}, "agreement": "They agree on its sign, and span 0.50 eV (26% of ωB97M-V's).", "of_which_eV": {"zero-point": -0.05, "spin–orbit": -0.13}, "dissociation_energy_of_IrS2⁻_into_these_in_ωB97M-V_eV": 5.09}, {"dissociative attachment": "e⁻ + IrS2 → IrS + S⁻", "eV": {"ωB97M-V": 1.71, "PBE0-D3(BJ)": 2.02, "r²SCAN-D4": 2.3, "B2GP-PLYP-D3(BJ)": 2.15, "CCSD(T)": 2.06}, "agreement": "They agree on its sign, and span 0.59 eV (35% of ωB97M-V's).", "of_which_eV": {"zero-point": -0.04, "spin–orbit": -0.09}, "dissociation_energy_of_IrS2⁻_into_these_in_ωB97M-V_eV": 4.85}, {"ion pair": "e⁻ + IrS2 → IrS⁺ + S⁻ + e⁻", "eV": {"ωB97M-V": 10.48, "PBE0-D3(BJ)": 10.76, "r²SCAN-D4": 11.15, "B2GP-PLYP-D3(BJ)": 11.05, "CCSD(T)": 10.89}, "agreement": "They agree on its sign, and span 0.67 eV (6% of ωB97M-V's).", "of_which_eV": {"zero-point": -0.04, "spin–orbit": -0.1}}]}], "notes": ["In ωB97M-V the lowest dissociative ionisation here is e⁻ + IrS2 → IrS⁺ + S + 2 e⁻, at 12.60 eV. It's the lowest in the other methods too.", "In ωB97M-V the lowest dissociative attachment here is e⁻ + IrS2 → IrS + S⁻, at 1.71 eV. Another is lower in CCSD(T)."]}, "structures": [{"species": "IrS2", "spin": "doublet", "⟨S²⟩_in_ωB97M-V": 1.13, "spins_relaxed": ["doublet", "quartet", "sextet"], "electronic_energies_of_other_low_spins_over_this_one_eV": {"quartet": {"ωB97M-V": 0.18, "PBE0-D3(BJ)": 0.12, "r²SCAN-D4": 0.15, "B2GP-PLYP-D3(BJ)": 0.1}}, "starts_relaxed": {"by the learned potential": 26, "by DFT": 15}, "in_ωB97X-D3(BJ)": {"parts": [{"part": "Ir", "count": 1, "Hirshfeld_charge_e": 0.12, "Hirshfeld_spin": 0.6}, {"part": "S", "count": 1, "distances_Å": {"Ir–S": 2.041}, "Hirshfeld_charge_e": -0.06, "Hirshfeld_spin": 0.64}, {"part": "S", "count": 1, "distances_Å": {"Ir–S": 2.042}, "Hirshfeld_charge_e": -0.06, "Hirshfeld_spin": -0.24}], "angles_degrees": {"S–Ir–S": [122]}, "zero_point_energy_eV": 0.077, "harmonic_wavenumbers_cm⁻¹": "122 554 564", "atoms_Å": "Ir 0.000 0.000 0.000; S -1.912 -0.452 0.551; S 1.090 -1.204 -1.238"}}, {"species": "IrS2⁺", "spin": "singlet", "⟨S²⟩_in_ωB97M-V": 0.52, "spins_relaxed": ["singlet", "triplet", "quintet"], "electronic_energies_of_other_low_spins_over_this_one_eV": {"triplet": {"ωB97M-V": 0.04, "PBE0-D3(BJ)": -0.03, "r²SCAN-D4": 0.05, "B2GP-PLYP-D3(BJ)": -0.15}}, "starts_relaxed": {"by the learned potential": 54, "by DFT": 22}, "in_ωB97X-D3(BJ)": {"parts": [{"part": "Ir", "count": 1, "Hirshfeld_charge_e": 0.46, "Hirshfeld_spin": -0.76}, {"part": "S", "count": 2, "distances_Å": {"Ir–S": 2.194}, "Hirshfeld_charge_e": 0.27, "Hirshfeld_spin": 0.39}], "angles_degrees": {"S–Ir–S": [52]}, "zero_point_energy_eV": 0.077, "harmonic_wavenumbers_cm⁻¹": "276 313 658", "atoms_Å": "Ir 0.000 0.000 0.000; S -1.622 -1.464 -0.199; S 0.002 -1.873 -1.140"}}, {"species": "IrS2⁻", "spin": "singlet", "spins_relaxed": ["singlet", "triplet", "quintet"], "electronic_energies_of_other_low_spins_over_this_one_eV": {"triplet": {"ωB97M-V": 0.47, "PBE0-D3(BJ)": 0.47, "r²SCAN-D4": 0.46, "B2GP-PLYP-D3(BJ)": 0.78}}, "starts_relaxed": {"by the learned potential": 58, "by DFT": 16}, "in_ωB97X-D3(BJ)": {"parts": [{"part": "Ir", "count": 1, "Hirshfeld_charge_e": -0.26}, {"part": "S", "count": 2, "distances_Å": {"Ir–S": 2.07}, "Hirshfeld_charge_e": -0.37}], "angles_degrees": {"S–Ir–S": [158]}, "zero_point_energy_eV": 0.072, "harmonic_wavenumbers_cm⁻¹": "74 534 547", "atoms_Å": "Ir 0.000 0.000 0.000; S -1.890 0.062 0.840; S 1.566 -0.736 -1.136"}}], "notes_on_the_results": {"doubts": ["ωB97M-V is 0.44 eV from CCSD(T) for the adiabatic ionisation energy (and over 0.35 eV for 1 threshold), so the main value is unsure.", "CCSD(T) is unsure, since its triples move it by 0.81 eV for e⁻ + IrS2 → IrS⁺ + S + 2 e⁻ (and over 0.6 eV for 3 more thresholds).", "In ωB97M-V, IrS2 is a mixture of spins (⟨S²⟩ is 1.13, against 0.75 for a pure doublet), and no energy is corrected for that.", "The methods disagree on the spin of IrS2⁺: the triplet is lower in PBE0-D3(BJ) and B2GP-PLYP-D3(BJ), by up to 0.15 eV. The relaxed IrS2⁺ is taken as the singlet in every method.", "In ωB97M-V, IrS2⁺ is a mixture of spins (⟨S²⟩ is 0.52, against 0.00 for a pure singlet), and no energy is corrected for that.", "In the reference determinant of B2GP-PLYP-D3(BJ), IrS2⁺ at the neutral's structure is a mixture of spins (⟨S²⟩ is 2.43, against 2.00 for a pure triplet), which makes B2GP-PLYP-D3(BJ) less sure.", "In ωB97M-V, IrS2⁻ at the neutral's structure is a mixture of spins (⟨S²⟩ is 0.43, against 0.00 for a pure singlet), and no energy is corrected for that.", "The run of IrS2⁻ at the neutral's structure with spin–orbit coupling didn't converge in its own spin, so its values lack that shift.", "In the reference determinant of CCSD(T), IrS2 at the anion's structure is a mixture of spins (⟨S²⟩ is 1.19, against 0.75 for a pure doublet), which makes CCSD(T) less sure.", "In r²SCAN-D4 the adiabatic ionisation energy is above the vertical one, by up to 0.24 eV in electronic energy, which a method's own lowest structures and states couldn't give. These are single points on ωB97X-D3(BJ)'s, so at least one of the two values is poor there."]}, "run_times": ["search over shapes, conformers and spins, with the learned potential OrbMol-v2, 2 runs (2 to 3 atoms): 14 to 15 s each on 4 vCPUs (AMD EPYC).", "ωB97X-D3(BJ) relaxations of a neutral species, with its vibrations, and its single points in four functionals and with spin–orbit coupling, and its ions at that structure, its Hartree–Fock orbitals and its dipole in small fields, in PySCF, 3 runs (1 to 3 atoms): 23 to 902 s each on 4 vCPUs (AMD EPYC).", "CCSD(T) in a quadruple-zeta basis, in PySCF, 9 runs (2 to 3 atoms): 95 to 503 s each on 8 vCPUs (AMD EPYC).", "search over the ions' shapes, conformers and spins, with the learned potential OrbMol-v2 (3 atoms): 22 s on 4 vCPUs (AMD EPYC).", "ωB97X-D3(BJ) relaxations of a cation, with its vibrations, and its single points in four functionals and with spin–orbit coupling, in PySCF, 3 runs (1 to 3 atoms): 10 to 665 s each on 4 vCPUs (AMD EPYC).", "ωB97X-D3(BJ) relaxations of an anion, with its vibrations, and its single points in four functionals and with spin–orbit coupling, in PySCF, 3 runs (1 to 3 atoms): 16 to 761 s each on 4 vCPUs (AMD EPYC).", "CCSD(T) in a quadruple-zeta basis, in PySCF, 3 runs (1 atoms): 6 to 7 s each on 4 vCPUs (AMD EPYC).", "a repeat of two charges' ωB97M-V single points, for the orbital between them, in PySCF (3 atoms): 50 s on 4 vCPUs (AMD EPYC)."]}